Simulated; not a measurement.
{"formula": "Ba3Al2SnGe", "space_group": "Imm2", "property": "plasma frequency and Fermi velocity", "method": {"name": "r²SCAN", "program": "The DFT code and BoltzTraP2 26.3.1", "known_error": "In our tests on 28 metals, its plasma frequencies missed the measured ones by 13% in the median and were mostly too high, most of all in the magnets Fe and FeSn, at 1.7 and 2.6 times the measured."}, "notes": ["BoltzTraP2 interpolated the bands from 420 irreducible k-points. The sums over the Fermi surface are at 300 K, without spin–orbit coupling. The plasma frequency is Drude's, unscreened. All electrons are taken to have one mean free path λ, which isn't calculated. Correlations that make electrons heavier are left out."], "values": {"plasma_frequency_eV": 2.0, "rms_fermi_velocity_1e5_m_per_s": 3.77, "resistivity_times_mean_free_path_1e-16_ohm_m2": 48.6, "lowest_plasma_frequency_eV": 0.62, "highest_plasma_frequency_eV": 2.74, "resistivity_times_mean_free_path_along_best_axis_1e-16_ohm_m2": 26.9, "resistivity_times_mean_free_path_along_worst_axis_1e-16_ohm_m2": 438}, "structure": {"cell": {"a": 4.483, "b": 5.226, "c": 20.392}, "sites": [["Ba", "2a", 0, 0, 0], ["Ba", "2a", 0, 0, 0.3664], ["Ba", "2b", 0, 0.5, 0.6778], ["Al", "2b", 0, 0.5, 0.1142], ["Al", "2b", 0, 0.5, 0.24], ["Sn", "2a", 0, 0, 0.8161], ["Ge", "2a", 0, 0, 0.5459]], "relaxed_in": "r²SCAN", "starting_structure": "a calculated one from the Open Quantum Materials Database"}, "ground_state": {"method": "r²SCAN", "program": "dft", "energy_above_hull_meV_per_atom": 10, "magnetic_order": "none"}, "notes_on_the_results": {"notes": ["The plasma frequency is 2.74 eV along a, 2.02 along b and 0.62 along c, with a root mean square of 2.00. On their own k-mesh, these sums have 0.37 states per eV and atom at the Fermi level.", "The resistivity times λ is 26.9 × 10⁻¹⁶ Ω m² along a, 44.8 along b and 438 along c, with a harmonic mean of 48.6."]}, "run_times": {"this_property": ["r²SCAN single point with band energies (7 atoms, 240 k-points, bands at 65 k-points): 26 s on 4 vCPUs (AMD EPYC).", "r²SCAN single point with band energies, 4 runs (7 atoms, 240 k-points): from 11 s (bands at 192 k-points) to 18 s (bands at 320 k-points) on 16 vCPUs (AMD EPYC), summing to 61 s.", "BoltzTraP2, band interpolation and Boltzmann transport, 3 runs (7 atoms, 3 bands): from 3 s (65 irreducible k-points) to 3 s (420 irreducible k-points) on 4 vCPUs (AMD EPYC), summing to 9 s.", "Together these used 19 vCPU-minutes."]}}